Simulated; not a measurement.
{"film": "amorphous InGaZnO₄ of low density (5.24 g/cm³)", "defect": "an oxygen vacancy", "method": "Plane-wave PAW DFT in VASP 6.6.1, with the potentials In_d, Ga_d_GW, Zn, O and H, at 450 eV, in a periodic amorphous cell of about 72 metal atoms, made self-consistent at the one k-point (¼, ¼, ¼). Each run begins with a rough one in PBEsol, which in a charged cell gives a BRMIX warning, as it starts from neutral atoms. Every run is a single point at a structure that r²SCAN relaxed in our DFT code, in a cell that a learned potential had quenched. A defect's structure is a minimum from a search about one site. It needn't be the lowest there, nor its charge the stable one. The cell has one defect for about 100 O, and a uniform background cancels any charge. Its O are matched to the perfect film's by the least movement, which also names any vacant site, and a distance from the defect is from the nearest of that site and its H. r²SCAN and LAK are meta-GGAs, and HSE06 is a screened hybrid. A hyperfine coupling, as ESR or ENDOR sees it, is between the cell's one unpaired electron and a nucleus, with the atoms at rest, scalar relativity and no spin–orbit coupling. It has an isotropic (Fermi contact) part and a dipolar one, and its principal values include both. The core's polarisation is included for O, and left out for the metals. The nuclear g-factors are 5.586 for ¹H, −0.758 for ¹⁷O, 1.231 for ¹¹⁵In, 1.344 for ⁶⁹Ga and 0.350 for ⁶⁷Zn, from PySCF's table. An atom's spin is that within its own sphere, so the atoms' spins add up to less than one, and H's small sphere holds only about 37% of a neutral H atom's. The spread is the share of the atoms over which the spin lies, by the participation ratio of their spins' sizes. The pattern's standard deviation is that in field of all the ESR lines together, resolved splittings included, from the couplings of all the cell's In, Ga and H, taken as those isotopes, over all directions, at a g of 2 and in a much greater field. It isn't one line's width, and where one nucleus gives most of it, ESR may see separate lines. In, Ga and Zn count as bonded to O within 2.65, 2.35 and 2.5 Å, and to H within 2.45, 2.2 and 2.25, and H to O within 1.3.", "film's_making": "The film is modelled by 8 cubic, periodic and stoichiometric cells of 168 atoms, with no surface and no hydrogen of their own. A learned potential cooled each from a melt, at 10 K/ps from 1,900 to 700 K, in a swollen box that it then released, which left it less dense, with wider voids. r²SCAN relaxed the cells to zero pressure, though a cube keeps a shear stress of about 1 GPa, and aged them: it put a vacancy (neutral, and +2) or a proton at each O, or a hydride beside each metal atom, relaxed, undid that and relaxed again, and kept any form that was over 0.04 eV lower with no O–O or metal–metal bond. A wider search can still find lower ones. A sputtered or ALD film isn't made so, and its structure may differ.", "known_errors": "Such a form is almost never the stable one, and many sites have none. Of about 2,100, 99% lay over the mean of the two neighbouring charges in HSE06, and a neutral H atom by 1.7 to 3.2 eV. In eight small radicals in r²SCAN, each element's largest principal values were on average within 3% of those of PySCF with all electrons. In another, whose spin lies in a p orbital of O, r²SCAN's isotropic part there was 50% too large, and HSE06's 4%. At a Zn with spin in its d shell, the core's term that is left out can exceed the isotropic coupling. In six defects' cells in r²SCAN, four k-points moved the largest isotropic coupling by at most 3%, though in three the gap closed, so a larger cell, which wasn't tried, might not hold the electron so. LAK's and HSE06's values are at r²SCAN's structure, and would differ at their own. No second code has repeated a film.", "lab_check": "Against the largest principal values at ten nuclei, of interstitial Zn in ZnSe, H in CaF₂, muonium in MgO and the radicals ZnH, GaO and InO, HSE06's median miss was 5%, with eight within 30%, which passes our bars of 15% and three quarters. r²SCAN's was 5%, and LAK's 6%. But the only Ga and In among them, in GaO and InO, were 46 and 68% too small in HSE06, 30 and 44% in r²SCAN, and 10 and 12% in LAK. We found no measured coupling of a vacancy, or in a film.", "series": "Hyperfine couplings: oxygen vacancies in amorphous InGaZnO₄ of low density (5.24 g/cm³)", "cell": {"name": "cell 2, site 87", "atoms_with_no_defect": "In24 Ga24 Zn24 O96", "side_Å": 13.11, "film's_density_g/cm³": 5.24}, "charge": "+1", "metals_about_the_vacant_site_in_the_perfect_film": "In2Zn", "atoms_within_4_Å_of_the_defect_or_described_below,_by_their_numbers_in_this_cell,_xyz_in_Å": "the vacant site: 0.00 0.00 0.00; In 1: -1.91 -0.40 0.48; In 0: 0.81 1.84 -0.25; Zn 63: -0.05 -1.06 -1.97; O 140: 1.38 0.39 -1.99; O 102: -1.29 -2.04 -0.77; O 132: -0.70 -0.41 2.71; O 101: 1.88 -0.16 2.17; O 81: -1.29 0.42 -2.54; O 124: -1.10 2.84 -0.64; Zn 64: 0.55 1.14 2.87; Ga 28: 0.83 -1.61 2.57; O 127: 1.00 2.65 1.68; O 104: 0.84 -2.96 1.39; O 164: 3.08 1.73 -0.20; O 77: -3.12 1.22 1.29; Zn 51: -0.45 -3.59 0.10; O 158: -2.62 -1.89 1.85; Zn 50: -2.40 1.96 -2.11; O 122: 1.29 2.98 -2.01; In 14: 0.27 1.68 -3.43; Ga 24: 3.06 1.29 -2.03; O 80: -3.82 -0.64 -0.83; In 6: -0.16 4.52 -1.79; In 19: -3.30 -2.63 -1.51", "electrons": "one more than O²⁻, OH⁻, H⁻ and H₂ need", "spin's_spread": {"r²SCAN": 0.055, "LAK": 0.051, "HSE06": 0.045}, "atom_with_the_most_spin_in_its_sphere": {"r²SCAN": "In 1", "LAK": "In 1", "HSE06": "In 1"}, "nuclei,_which_are_any_H_and_the_atoms_with_the_most_spin_or_contact_density": [{"nucleus": "¹¹⁵In of atom 1", "neighbours": "O at 2.14, 2.15, 2.18, 2.33 and 2.54 Å; nearest metal Zn at 2.99 Å", "from_the_defect_Å": 2.01, "in_the_perfect_film": "O at 2.05, 2.13, 2.16, 2.19 and 2.30 Å; nearest metal Zn at 2.99 Å", "moved_from_there_Å": 0.11, "spin_in_s,_p_and_d": {"r²SCAN": "0.103 0.057 0.007", "LAK": "0.109 0.063 0.005", "HSE06": "0.119 0.057 0.008"}, "isotropic_coupling_MHz": {"r²SCAN": 3188, "LAK": 3139, "HSE06": 3400}, "principal_values_MHz": {"r²SCAN": [3127, 3128, 3310], "LAK": [3071, 3074, 3273], "HSE06": [3333, 3335, 3531]}}, {"nucleus": "¹¹⁵In of atom 0", "neighbours": "O at 2.10, 2.15, 2.18, 2.27 and 2.33 Å; nearest metal Ga at 2.92 Å", "from_the_defect_Å": 2.03, "in_the_perfect_film": "O at 2.04, 2.08, 2.13, 2.19 and 2.28 Å; nearest metal Ga at 3.04 Å", "moved_from_there_Å": 0.11, "spin_in_s,_p_and_d": {"r²SCAN": "0.032 0.028 0.006", "LAK": "0.032 0.030 0.006", "HSE06": "0.036 0.028 0.007"}, "isotropic_coupling_MHz": {"r²SCAN": 975, "LAK": 885, "HSE06": 989}, "principal_values_MHz": {"r²SCAN": [941, 943, 1042], "LAK": [848, 850, 958], "HSE06": [953, 954, 1059]}}, {"nucleus": "¹⁷O of atom 102", "neighbours_(and_how_many_O_each_metal_has)": "Zn at 1.97 Å (4 O), Zn at 1.98 Å (4 O), In at 2.15 Å (5 O), In at 2.22 Å (6 O)", "from_the_defect_Å": 2.53, "in_the_perfect_film": "Zn at 1.93 Å (4 O), In at 2.10 Å (6 O), Zn at 2.11 Å (5 O), In at 2.16 Å (5 O)", "moved_from_there_Å": 0.21, "spin_in_s,_p_and_d": {"r²SCAN": "0.007 0.056 0.000", "LAK": "0.007 0.060 0.000", "HSE06": "0.008 0.057 0.000"}, "isotropic_coupling_MHz": {"r²SCAN": -65.3, "LAK": -66.5, "HSE06": -68.6}, "principal_values_MHz": {"r²SCAN": [-54.3, -54.4, -87.2], "LAK": [-55.6, -55.9, -88.0], "HSE06": [-57.1, -57.2, -91.6]}}, {"nucleus": "¹⁷O of atom 77", "neighbours_(and_how_many_O_each_metal_has)": "Zn at 1.97 Å (4 O), Zn at 1.98 Å (4 O), In at 2.16 Å (6 O), In at 2.18 Å (5 O)", "from_the_defect_Å": 3.59, "in_the_perfect_film": "Zn at 1.98 Å (4 O), Zn at 1.99 Å (4 O), In at 2.17 Å (6 O), In at 2.19 Å (5 O)", "moved_from_there_Å": 0.05, "spin_in_s,_p_and_d": {"r²SCAN": "0.006 0.039 0.000", "LAK": "0.006 0.041 0.000", "HSE06": "0.006 0.039 0.000"}, "isotropic_coupling_MHz": {"r²SCAN": -52.2, "LAK": -51.8, "HSE06": -55.1}, "principal_values_MHz": {"r²SCAN": [-44.6, -44.7, -67.4], "LAK": [-44.2, -44.3, -66.9], "HSE06": [-47.1, -47.3, -71.0]}}, {"nucleus": "¹¹⁵In of atom 19", "neighbours": "O at 2.13, 2.15, 2.17, 2.18, 2.22 and 2.45 Å; nearest metal In at 3.22 Å", "from_the_defect_Å": 4.48, "in_the_perfect_film": "O at 2.10, 2.14, 2.14, 2.16, 2.20 and 2.51 Å; nearest metal In at 3.21 Å", "moved_from_there_Å": 0.07, "spin_in_s,_p_and_d": {"r²SCAN": "0.003 0.001 0.001", "LAK": "0.003 0.001 0.001", "HSE06": "0.003 0.001 0.000"}, "isotropic_coupling_MHz": {"r²SCAN": 90.2, "LAK": 72.0, "HSE06": 82.2}, "principal_values_MHz": {"r²SCAN": [88.4, 88.9, 93.2], "LAK": [70.2, 70.6, 75.3], "HSE06": [80.4, 80.9, 85.3]}}, {"nucleus": "¹¹⁵In of atom 6", "neighbours": "O at 2.12, 2.13, 2.20, 2.22, 2.24 and 2.40 Å; nearest metal Zn at 3.06 Å", "from_the_defect_Å": 4.86, "in_the_perfect_film": "O at 2.12, 2.15, 2.19, 2.20, 2.21 and 2.40 Å; nearest metal Zn at 3.06 Å", "moved_from_there_Å": 0.01, "spin_in_s,_p_and_d": {"r²SCAN": "0.004 0.001 0.000", "LAK": "0.003 0.001 0.000", "HSE06": "0.003 0.001 0.000"}, "isotropic_coupling_MHz": {"r²SCAN": 110, "LAK": 91, "HSE06": 95}, "principal_values_MHz": {"r²SCAN": [108, 109, 113], "LAK": [89, 89, 94], "HSE06": [93, 93, 98]}}], "ESR_pattern's_standard_deviation_mT": {"whole": {"r²SCAN": 342.8, "LAK": 335.2, "HSE06": 363.9}, "without_the_nucleus_that_adds_most": {"r²SCAN": 102.1, "LAK": 92.3, "HSE06": 103.0}}, "run_times": ["r²SCAN single point with spin, and hyperfine couplings, in VASP (167 atoms): 2,094 s on 16 vCPUs (AMD EPYC).", "LAK single point with spin, and hyperfine couplings, in VASP (167 atoms): 3,347 s on 16 vCPUs (AMD EPYC).", "HSE06 single point with spin, and hyperfine couplings, in VASP (167 atoms): 4,607 s on 32 vCPUs (AMD EPYC)."]}